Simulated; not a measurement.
{"formula": "Ag3Mg2P5O16", "space_group": "P2/c", "property": "refractive index and optical absorption", "method": {"name": "r²SCAN by independent particles, moved to HSE06's gap, without excitons, local fields, phonons or spin–orbit coupling", "program": "dft", "known_error": "In our tests on 54 crystals with direct gaps over 1.2 eV, it missed the refractive index measured below the gap by 3% on average, while Abbe numbers were about a quarter too high, and absorption near the edge was often only half the measured."}, "notes": ["The remaining notes are on the crystal's structure and ground state.", "r²SCAN puts Cu's and Ag's filled d levels too high, so such a compound's gap is typically 0.8 to 1.5 eV too narrow, and can close."], "values": {"refractive_index_at_long_wavelengths": 1.63, "electronic_permittivity": 2.66, "refractive_index_at_589_nm": 1.64, "refractive_index_at_589_nm_by_polarisation": {"along b": 1.63, "at 24° from c": 1.64, "at 25° from a": 1.66}, "birefringence_at_long_wavelengths": 0.024, "birefringence_at_589_nm": 0.025, "abbe_number": 67, "onset_of_direct_absorption_at_1_per_μm_eV": 5.51, "onset_above_band_gap_eV": 1.06, "onset_of_direct_absorption_at_10_per_μm_eV": 7.51, "direct_absorption_at_589_nm_per_μm": 0, "efficiency_of_an_ideal_solar_cell_0.5_μm_thick_by_direct_absorption_percent": 0.0}, "structure": {"cell": {"a": 5.227, "b": 6.905, "c": 18.795, "beta": 89.59}, "sites": [["Ag", "2e", 0, 0.0143, 0.25], ["Ag", "4g", 0.248, 0.3431, 0.4683], ["Mg", "4g", 0.236, 0.1802, 0.908], ["P", "2f", 0.5, 0.7323, 0.25], ["P", "4g", 0.2543, 0.4738, 0.6311], ["P", "4g", 0.2648, 0.1212, 0.0833], ["O", "4g", 0.0152, 0.4251, 0.8875], ["O", "4g", 0.0831, 0.0186, 0.6195], ["O", "4g", 0.1619, 0.21, 0.015], ["O", "4g", 0.2814, 0.3003, 0.1412], ["O", "4g", 0.3067, 0.4107, 0.7115], ["O", "4g", 0.3469, 0.1563, 0.803], ["O", "4g", 0.4621, 0.0541, 0.4247], ["O", "4g", 0.4618, 0.3943, 0.5832]], "relaxed_in": "r²SCAN", "starting_structure": "a guess, made by putting other elements into another crystal's structure, and relaxing or resizing it with learned potentials"}, "ground_state": {"method": "r²SCAN", "program": "dft", "energy_above_hull_meV_per_atom": 3, "magnetic_order": "none"}, "notes_on_the_results": {"notes": ["Every transition is moved up by 1.41 eV, which makes the least direct gap 4.64 eV, as in HSE06. The band gap in HSE06 is 4.45 eV, and without phonons nothing is absorbed between the two.", "The transition across r²SCAN's least direct gap, at Γ, is weak: its Kane energy 2|p|²/m is 0.01 eV, as a mean over polarisations. That is summed over the 4 transitions within about 0.03 eV of the lowest. The first transition at that point whose mean Kane energy is 1 eV or more lies 2.77 eV higher.", "Direct absorption that is under 1 per μm, but can still matter in a thick piece, begins at the least direct gap of 4.64 eV.", "Some polarisation reaches 1 per μm at 5.41 eV, and at 5.59 eV all of them do, a spread of 0.18 eV. The first polarisation lies nearly perpendicular to the ab plane and the last along b, 90° apart.", "Up to 12 eV, the mean ε₂, smoothed by 0.1 eV, has a peak of 2.3 at 10.4 eV.", "The onsets share the error of HSE06's gap. In our tests on crystals other than halides to which it gave 4 to 6 eV, HSE06 missed 14 measured band gaps by 0.4 eV on average, nearly always too narrow, and 28 edges of absorption by as much, either way."]}, "run_times": {"this_property": ["HSE06 single point with band energies (52 atoms, 12 k-points, bands at 6 k-points): 42 s on 32 vCPUs (AMD EPYC).", "r²SCAN single point with independent-particle optics (52 atoms, 24 k-points, 12-point k-mesh for the optics, 346 bands, k·p interpolation between the k-points): 42 s on 16 vCPUs (AMD EPYC).", "r²SCAN single point with independent-particle optics (52 atoms, 24 k-points, 1 k-point for the optics, 79 empty bands): 31 s on 16 vCPUs (AMD EPYC).", "Together these used 42 vCPU-minutes."]}}